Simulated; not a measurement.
{"formula": "Fe3Co4Ge", "space_group": "P4/mmm", "property": "surface energy and work function", "of": {"face": "(1 0 1)", "terminations": ["FeGe, with 2 Co at 0.82 Å beneath it as cut", "2 Co, with 2 Fe at 0.82 Å beneath it as cut"]}, "method": {"name": "r²SCAN on a slab", "program": "dft", "known_error": "In our r²SCAN tests on four faces of Fe and Ni, work functions were 0.25 to 1.0 eV too low, and Fe's mean surface energy matched measurement; other magnets' are untested."}, "notes": ["The slab was started in the crystal's magnetic order, and no other was tried at the face.", "The surface stress is rough: in our test on one face of a metal, it went from 0.8 to 1.9 N/m with the mesh and the thickness.", "The moments are sizes, for each element's outermost atoms, however deep those lie. Each is within a sphere whose radius is about 0.4 of its atom's shortest bond, so a change in that bond at the face changes the value by that alone.", "The cut breaks 28.5 Fe–Co (2.45 to 2.48 Å), 21.4 Co–Co (2.80 to 2.89 Å), 14.2 Co–Ge (2.48 Å), 10.7 Fe–Fe (2.85 Å) and 10.7 Fe–Ge (2.85 Å) bonds per nm², for the two new faces together.", "The slab's two sides differ, so its energy and stress are their means, and any pair of numbers is in the order of the terminations.", "The slab is bare and stoichiometric. A learned potential (PET-OMat) chose its cut and starting positions, from which r²SCAN relaxed it, with its middle held. A reconstruction may have been missed, and no other thickness was tried.", "The remaining notes are on the crystal's structure and ground state.", "r²SCAN puts the magnetic metals Cr, Fe and Co too low in energy beside many of their compounds, so one that has been made can seem unstable, most of all where that element is among its competing phases.", "r²SCAN can give a metal moments that are too large, or that the real one lacks, and can choose the wrong order."], "values": {"mean_surface_energy_J_per_m2": 2.64, "work_function_eV": [4.3, 4.1], "mean_tensile_surface_stress_averaged_over_directions_N_per_m": 2.5, "outer_atoms_move_out_from_slab_middle_A": [{"Fe": -0.12, "Ge": -0.13}, {"Co": -0.13}], "moment_within_spheres_of_topmost_atoms_μB": [{"Fe": 3.25, "Co": 1.62}, {"Fe": 3.01, "Co": 1.95}], "their_moment_within_spheres_in_the_crystal_μB": [{"Fe": 3.15, "Co": 1.78}, {"Fe": 3.1, "Co": 1.78}]}, "structure": {"cell": {"a": 4.029, "c": 5.691}, "sites": [["Fe", "1a", 0, 0, 0], ["Fe", "1b", 0, 0, 0.5], ["Fe", "1c", 0.5, 0.5, 0], ["Co", "4i", 0, 0.5, 0.2458], ["Ge", "1d", 0.5, 0.5, 0.5]], "relaxed_in": "r²SCAN", "starting_structure": "a calculated one from the Alexandria database", "slab": {"atoms": 32, "thickness_A": 13.2, "surface_cell": {"a": 4.03, "b": 6.97, "gamma": 90.0}}}, "ground_state": {"method": "r²SCAN", "program": "dft", "energy_above_hull_meV_per_atom": 6, "magnetic_order": "ferromagnetic"}, "notes_on_the_results": {"notes": ["Another cut of this face gives 2.59 J/m², as the mean of its two sides.", "Another cut of this face gives 2.72 J/m²."]}, "run_times": {"this_property": ["The learned potential PET-OMat, first guess at the structure, which DFT may not use (8 atoms): 8 s on 4 vCPUs (AMD EPYC).", "The learned potential PET-OMat, screening and relaxations of candidate slabs, 4 runs (at most 96 atoms): from 26 s (1 face) to 1.7 min (13 faces) on 16 vCPUs, summing to 3.5 min.", "r²SCAN relaxation in a fixed cell, 2 runs (spin-polarised, cell with vacuum, 5 steps): 77 s (16 atoms, 81 k-points) and 2.4 min (24 atoms, 63 k-points) on 4 vCPUs.", "r²SCAN single point, 4 runs (spin-polarised): from 98 s (16 atoms, 196 k-points, cell with vacuum) to 3.8 min (24 atoms, 140 k-points, cell with vacuum) on 4 vCPUs, summing to 10 min.", "r²SCAN relaxation in a fixed cell, 4 runs (spin-polarised, cell with vacuum): from 39 s (32 atoms, 49 k-points, 4 steps) to 11 min (64 atoms, 30 k-points, 6 steps) on 16 vCPUs, summing to 29 min.", "r²SCAN single point, 7 runs (spin-polarised): from 53 s (8 atoms, 2,240 k-points) to 8.4 min (64 atoms, 56 k-points, cell with vacuum) on 16 vCPUs, summing to 18 min.", "Together these used 14 vCPU-hours.", "These runs were for 6 cuts of its faces together."]}}